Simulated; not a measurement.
{"formula": "Mn2CrO4", "space_group": "C2/c", "property": "quasiparticle band gap", "method": {"name": "G₀W₀ from r²SCAN, without phonons or spin–orbit coupling, but for the values that name the coupling", "program": "VASP 6.6.1", "known_error": "In our tests on 16 magnetic insulators of 3d metals, G₀W₀ from r²SCAN missed the measured gap, mostly an optical one, by 0.35 eV on average and by 1.1 at worst, and was usually too narrow."}, "notes": ["VASP gives the quasiparticle levels, in the ground state's magnetic order, and our own scripts extrapolate them in k-points and basis and interpolate them between k-points.", "Coordinates of k are in the reciprocal axes of the conventional cell.", "The remaining notes are on the crystal's structure and ground state.", "r²SCAN+U can choose the wrong magnetic order, or give one to a crystal that really has none."], "caution": "Some of these results are doubtful; see the notes after them.", "values": {"band_gap_eV": 2.04, "gap_type": "indirect, but nearly direct", "valence_top_at": "near k = (0.47, 0, −0.19)", "conduction_bottom_at": "zone-boundary point k = (1, 0, −0.5)", "least_direct_gap_eV": 2.11, "least_direct_gap_at": "zone-boundary point k = (1, 0, −0.5)", "numerical_error_eV": 0.13, "band_gap_with_spin_orbit_eV": 2.04, "band_gap_in_r²SCAN_eV": 0.95, "quasiparticle_weight_at_valence_top": 0.69, "quasiparticle_weight_at_conduction_bottom": 0.68}, "structure": {"cell": {"a": 8.242, "b": 8.425, "c": 5.975, "beta": 132.25}, "sites": [["Mn", "4c", 0.25, 0.25, 0], ["Mn", "4e", 0, 0.3809, 0.25], ["Cr", "4a", 0, 0, 0], ["O", "8f", 0.0181, 0.2354, -0.001], ["O", "8f", 0.2201, 0.0154, 0.954]], "relaxed_in": "r²SCAN+U (U = 1.7 eV on Mn and 1 eV on Cr)", "starting_structure": "a calculated one from the Materials Project"}, "ground_state": {"method": "r²SCAN+U", "program": "our DFT code", "energy_above_hull_meV_per_atom": 7, "band_gap_eV": 1.29, "magnetic_order": "antiferromagnetic"}, "notes_on_the_results": {"notes": ["The d orbitals of Cr and Mn are filled as in the ground state, but neither r²SCAN nor G₀W₀ has a U.", "By their charge within the atoms' spheres, at the nearest k-points that were calculated, the states at the top are 55% Mn d and 30% O p, and those at the bottom 57% Mn d and 18% O p. In these runs r²SCAN's own gap is 0.95 eV. The electrons' permittivity ε∞, in the RPA on r²SCAN's orbitals, is 5.6 on the finest mesh. The quasiparticles' weights Z are 0.69 at the top and 0.68 at the bottom.", "Convergence: meshes of 4 and 8 k-points, with the screening and the empty bands cut off at 100 eV, put the two edge states 2.12 eV apart. Extrapolating the mesh changes that by 0.00 eV, and extrapolating the basis by −0.08 eV. These steps are numerical, and only their sum is G₀W₀'s gap. The basis's effect was found on a coarse mesh, with cutoffs of up to 360 eV, and carried to these states by a fit on their orbitals. The gap's numerical error is about ±0.13 eV, mostly from the basis.", "With spin–orbit coupling and the spins along c, the gap is 2.04 eV. The shifts are those of like states in PBEsol+U, at the edges' k-points and others near them in energy. They are found in a fixed potential, so any reordering of the d orbitals is left out. Self-consistent r²SCAN+U was tried first, but didn't finish, or didn't reach this state or find its like levels."]}, "run_times": {"this_property": ["Our DFT code, r²SCAN+U single point with band energies (14 atoms, 252 k-points, bands at 1 k-point, spin-polarised): 18 s on 16 vCPUs (AMD EPYC)."]}}